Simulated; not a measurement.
{"formula": "Ta3Fe7NiPt", "space_group": "P3m1", "property": "altermagnetism and spin splitting", "method": {"name": "r²SCAN", "program": "dft", "known_error": "Its classing of a given order agreed with a second analysis for all 137 antiferromagnets in our tests, so it is as sure as the calculated order and structure."}, "notes": ["The values leave out spin–orbit coupling.", "The remaining notes are on the crystal's structure and ground state.", "r²SCAN puts the magnetic metals Cr, Fe and Co too low in energy beside many of their compounds, so one that has been made can seem unstable, most of all where that element is among its competing phases.", "r²SCAN can give a metal moments that are too large, or that the real one lacks, and can choose the wrong order."], "structure": {"cell": {"a": 4.796, "c": 7.886}, "sites": [["Ta", "1a", 0, 0, 0], ["Ta", "1a", 0, 0, 0.3818], ["Ta", "1b", "1/3", "2/3", 0.5134], ["Fe", "1c", "2/3", "1/3", 0.9451], ["Fe", "3d", 0.4975, 0.5025, 0.1939], ["Fe", "3d", 0.8358, 0.1642, 0.6939], ["Ni", "1c", "2/3", "1/3", 0.4431], ["Pt", "1b", "1/3", "2/3", 0.8826]], "relaxed_in": "r²SCAN", "starting_structure": "a calculated one, made by putting other elements into a structure from the Materials Project or the Crystallography Open Database and relaxing it with the learned potential PET-OMat"}, "values": {"is_altermagnet": false, "largest_spin_moment_within_a_sphere_μB": 2.55}, "ground_state": {"method": "r²SCAN", "program": "dft", "energy_above_hull_meV_per_atom": 55, "magnetic_order": "antiferromagnetic"}, "notes_on_the_results": {"notes": ["In the calculated order, spins are parallel out to 4.15 Å, and opposed in half of the Fe2–Fe3 pairs at 4.19 Å and in none of the Fe1–Fe1 pairs at 4.80 Å. An element's sites are numbered as they come in the structure. The real crystal's pattern can be another.", "It isn't an altermagnet, since a translation takes one spin's atoms to the other's, which makes the two spins' bands the same at every k-point. None of the orders that were searched is one."]}}